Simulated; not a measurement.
{"formula": "C14H2F10N2", "space_group": "P2_1/c", "property": "orbital make-up of the electronic states", "method": {"name": "r²SCAN+rVV10, with Löwdin's projections of the states", "program": "our DFT code", "known_error": "In our tests on 61 crystals, our DFT code and VASP agreed within 0.05 eV on a centre and 1 point on a share nine times in ten, but another choice of orbitals often changes a share by 10 to 60% of itself, and typically moves a centre by 0.1 eV, or by 0.3 for an early metal's d and 0.7 for a metal's p."}, "notes": ["Our DFT code projects the states on free atoms' orbitals, made orthogonal by Löwdin's method, and our own script averages over energy, so counts and shares are approximate.", "A shell's centre is the mean energy of the middle 80% of its filled states, over all its element's atoms, and its marks are the means around their 10% and 90% points. Its count includes its share of the bonds, so a formally empty shell has one too.", "Energies are from the valence-band top, and states are counted down to −12 eV. A shell may have gaps between its marks, so its centre is a mean and needn't be a level. Weight in a distant band can pull a mark far out, and the centre too.", "The shares of the highest filled and the lowest empty state are means over any states that are degenerate with them. Those within 0.3 eV can differ, since a flatter band nearby can outweigh that state.", "The rest of the states lies in shells that aren't named, such as most elements' outer s, or in no orbital, as between the atoms.", "The remaining notes are on the crystal's structure and ground state.", "In a crystal of molecules, the gap in r²SCAN+rVV10 was typically 35 to 45% narrower than by G₀W₀ in our tests."], "caution": "Some of these results are doubtful; see the notes after them.", "structure": {"cell": {"a": 6.651, "b": 7.638, "c": 12.877, "beta": 104.46}, "sites": [["C", "4e", 0.0072, 0.085, 0.1765], ["C", "4e", 0.0483, 0.2326, 0.5336], ["C", "4e", 0.0812, 0.6586, 0.4243], ["C", "4e", 0.2112, 0.1163, 0.2306], ["C", "4e", 0.2524, 0.1988, 0.5866], ["C", "4e", 0.2905, 0.6265, 0.4871], ["C", "4e", 0.335, 0.2237, 0.1854], ["H", "4e", 0.3485, 0.7069, 0.5583], ["N", "4e", 0.4047, 0.5042, 0.4629], ["F", "4e", 0.0239, 0.661, 0.0633], ["F", "4e", 0.1041, 0.0152, 0.7745], ["F", "4e", 0.2878, 0.0484, 0.3271], ["F", "4e", 0.3688, 0.0953, 0.5429], ["F", "4e", 0.4696, 0.7467, 0.7619]], "relaxed_in": "r²SCAN+rVV10", "starting_structure": "a measured one from the Crystallography Open Database"}, "values": {"filled_shells": {"C 2p": {"electrons_per_atom": 2.3, "centre_eV": -5.85, "lower_mark_eV": -10.3, "upper_mark_eV": -0.7}, "H 1s": {"electrons_per_atom": 0.7, "centre_eV": -5.92, "lower_mark_eV": -9.6, "upper_mark_eV": -1.1}, "N 2p": {"electrons_per_atom": 3.3, "centre_eV": -3.49, "lower_mark_eV": -8.1, "upper_mark_eV": -0.1}, "F 2p": {"electrons_per_atom": 5.2, "centre_eV": -6.26, "lower_mark_eV": -9.5, "upper_mark_eV": -3.5}}, "shares_within_0.3_eV_of_the_valence_band_top_percent": {"N 2p": 45, "C 2p": 35, "F 2p": 7, "H 1s": 4, "the rest": 9}, "shares_within_0.3_eV_of_the_conduction_band_bottom_percent": {"C 2p": 77, "N 2p": 15, "F 2p": 5, "the rest": 2}, "shares_of_the_highest_filled_state_percent": {"C 2p": 45, "N 2p": 35, "F 2p": 11, "H 1s": 3, "the rest": 7}, "shares_of_the_lowest_empty_state_percent": {"C 2p": 78, "N 2p": 15, "F 2p": 5, "the rest": 3}}, "ground_state": {"method": "r²SCAN+rVV10", "program": "our DFT code", "energy_above_hull_meV_per_atom": 380, "magnetic_order": "none"}, "notes_on_the_results": {"notes": ["What a shell has below the lowest energy that is counted, as in the 2s bands of N, O and F, is left out, so its count can be short. That limit may run through a band here, so the marks and centres of C 2p may depend on it.", "The remaining notes are on the crystal's structure and ground state.", "Its volume ends 6% smaller than in the measured structure from which it began. The calculation leaves out thermal and zero-point expansion."]}, "run_times": {"this_property": ["Our DFT code, r²SCAN+rVV10 single point with density of states (56 atoms, 48 k-points, 360-point k-mesh for the density of states): 83 s on 16 vCPUs (AMD EPYC)."]}}